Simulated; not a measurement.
{"formula": "GaSe", "space_group": "P6_3/mmc", "property": "point defect", "of": {"defect": "F on Se's site"}, "method": {"name": "HSE06 supercell at one k-point, with the atoms held where r²SCAN+rVV10 left them after a search in PBEsol, and corrected for its size", "program": "VASP 6.6.1, with our DFT code for the band gap and the permittivities, and pydefect 0.10.1 for the correction", "known_error": "Twenty donors' levels were 0.13 eV from measured ones on average, but the eight deeper than 0.1 eV were 0.3 off and the worst 1.2."}, "notes": ["Charges from +1 to −1 were calculated, in a supercell of 56 atoms whose images lie 9.9 Å apart. There, at one mean-value k-point, away from Γ, VASP relaxed eight defect structures with PBEsol, and then, with r²SCAN+rVV10, the best at each charge that the defect held. A relaxation stops, often at its first step in the second functional, once it is predicted to gain under 4 meV more in the first or 8 meV in the second, and that gain is counted. One that runs out of steps may have up to 50 meV left. The size correction (after Kumagai and Oba) uses a static permittivity of 6.0 to 10.3 by axis.", "Only the nearest neighbours are listed, so longer bonds may be left out.", "The remaining notes are on the crystal's structure and ground state.", "The gap in r²SCAN+rVV10 is typically 20 to 30% too narrow, by our tests."], "caution": "Some of these results are doubtful; see the notes after them.", "values": {"host_band_gap_eV": 1.88, "stable_charges": [1, 0, -1], "transition_levels": [{"charges": "+1/0", "above_valence_band_eV": 0.88, "below_conduction_band_eV": 1.0}, {"charges": "0/-1", "above_valence_band_eV": 0.94, "below_conduction_band_eV": 0.94}]}, "structure": {"cell": {"a": 3.754, "c": 16.115}, "sites": [["Ga", "4f", "1/3", "2/3", 0.1745], ["Se", "4f", "1/3", "2/3", 0.6027]], "relaxed_in": "r²SCAN+rVV10", "starting_structure": "a measured one from the Crystallography Open Database"}, "ground_state": {"method": "r²SCAN+rVV10", "program": "our DFT code", "energy_above_hull_meV_per_atom": 0, "magnetic_order": "none"}, "notes_on_the_results": {"notes": ["VASP then ran HSE06 on three of the defect's structures and on the perfect cell, with the atoms held. Those are the states that were stable in r²SCAN or might become so, and the hybrid hasn't tested any other charge. The valence-band top is the perfect cell's highest level, moved by r²SCAN's step from its k-point to the true top, and the gap of 1.9 eV is HSE06's by our DFT code.", "As the Fermi level rises through the gap, the defect's charge goes from +1 to 0, then −1. (+1/0) lies 0.88 eV above the valence-band top and 1.00 eV below the conduction-band bottom. (0/−1) lies 0.94 eV above the valence-band top and 0.94 eV below the conduction-band bottom.", "Counting from the valence-band top, the study from r²SCAN+rVV10's energies, in the same gap, has (+1/0) at 0.75 eV; (0/−1) at 0.83 eV.", "At a charge of +1, it has 3 Ga at 2.18 to 2.22 Å, where Se had 3 Ga at 2.46 Å, and lies 0.7 Å off the site. At a charge of 0, with one unpaired electron and 42% of the atoms' spin on one Ga, it has 2 Ga at 1.99 to 2.03 Å, where Se had 3 Ga at 2.46 Å (of which 1 Ga is now 2.75 Å away), and lies 0.8 Å off the site. At a charge of −1, it has 2 Ga at 1.89 to 2.19 Å, where Se had 3 Ga at 2.46 Å (of which 1 Ga is now 2.84 Å away), and lies 0.8 Å off the site.", "The charge 0 is stable by only 0.03 eV, which is within this method's error, so it may not be stable at all."]}, "run_times": {"this_property": ["Our DFT code, r²SCAN single point, 2 runs (8 atoms): 7 s (72 k-points) and 7 s (300 k-points) on 4 vCPUs (AMD EPYC).", "Our DFT code, r²SCAN single point with band energies, 3 runs (8 atoms): from 6 s (72 k-points, bands at 8 k-points) to 11 s (72 k-points, bands at 56 k-points) on 4 vCPUs (AMD EPYC), summing to 23 s.", "Our DFT code, HSE06 single point with band energies (8 atoms, 98 k-points, bands at 3 k-points): 51 s on 16 vCPUs (AMD EPYC).", "Our DFT code, r²SCAN DFPT Γ-point phonons, permittivity and Born charges with their ground state (8 atoms, 128 k-points, 432-point k-mesh for the density and further k-points of its own for the field's response): 32 s on 16 vCPUs (AMD EPYC).", "pydefect, finite-size charge corrections, 9 runs: 2 to 4 s each on 4 vCPUs (AMD EPYC), summing to 25 s.", "Its runs, timed or not, include those on the perfect crystal, and the semilocal search for the defect's structures."]}}